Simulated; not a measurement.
{"formula": "BaSe2F10", "space_group": "C2/c", "property": "one free layer's structure and bands, and the energy to peel it off the crystal", "method": {"name": "r²SCAN+rVV10, with HSE06 for the gap that is marked so", "program": "dft", "known_error": "In our tests its exfoliation energies lay within the wide scatter of measurements for three crystals and 35% under the one measurement for a fourth, the gaps of 11 monolayers were on average a fifth narrower than tunnelling spectra give on a substrate (which itself narrows them), and the ionisation energies of three dichalcogenides were within 0.15 eV of the usual values on a substrate, so that with the narrow gaps their affinities came out 0.4 to 0.6 eV too large, while wide-gap BN's ionisation energy was 1.5 eV too small. Those tests were all without HSE06."}, "notes": ["X lies along the layer's a, and Y along its b.", "The layer's values leave out spin–orbit coupling.", "The shortest contact between the crystal's layers is Se–F.", "The layer was relaxed with about 14 Å of vacuum between its images, keeping its symmetry, and wasn't tested for distortions or unstable vibrations. Its cell is converged to about 0.3% by its stress, with any steps made between relaxations in fixed cells.", "The space group and the ground state are the bulk crystal's, as are the sizes of the errors in the later notes, though their warnings about the method hold for the layer too.", "The remaining notes are on the crystal's structure and ground state.", "The gap of a halide in r²SCAN+rVV10 is typically 25 to 35% too narrow, by our tests."], "caution": "Some of these results are doubtful; see the notes after them.", "structure": {"free_layer": {"layer_group_in_its_standard_setting": "p2/b11", "cell": {"a": 4.676, "b": 10.108, "gamma": 90.0}, "columns": ["element", "x", "y", "height_Å"], "atoms": [["Ba", 0.0532, 0.25, 0.0], ["Ba", 0.9468, 0.75, 0.0], ["Se", 0.4338, 0.4663, -2.416], ["Se", 0.5662, 0.9663, -2.416], ["Se", 0.4338, 0.0337, 2.416], ["Se", 0.5662, 0.5337, 2.416], ["F", 0.259, 0.6015, -3.172], ["F", 0.741, 0.1015, -3.172], ["F", 0.1122, 0.3627, -2.617], ["F", 0.8878, 0.8627, -2.617], ["F", 0.2897, 0.0796, -1.759], ["F", 0.7103, 0.5796, -1.759], ["F", 0.4337, 0.828, -1.167], ["F", 0.5663, 0.328, -1.167], ["F", 0.2535, 0.5141, -0.94], ["F", 0.7465, 0.0141, -0.94], ["F", 0.2535, 0.9859, 0.94], ["F", 0.7465, 0.4859, 0.94], ["F", 0.4337, 0.672, 1.167], ["F", 0.5663, 0.172, 1.167], ["F", 0.2897, 0.4204, 1.759], ["F", 0.7103, 0.9204, 1.759], ["F", 0.1122, 0.1373, 2.617], ["F", 0.8878, 0.6373, 2.617], ["F", 0.259, 0.8985, 3.172], ["F", 0.741, 0.3985, 3.172]], "relaxed_in": "r²SCAN+rVV10"}, "bulk_crystal": {"cell": {"a": 16.616, "b": 4.703, "c": 10.054, "beta": 112.97}, "sites": [["Ba", "4e", 0, 0.0431, 0.25], ["Se", "8f", 0.1563, 0.4237, 0.5705], ["F", "8f", 0.058, 0.2469, 0.5496], ["F", "8f", 0.0783, 0.4422, 0.8786], ["F", "8f", 0.112, 0.2989, 0.1521], ["F", "8f", 0.1699, 0.0979, 0.4744], ["F", "8f", 0.1985, 0.2433, 0.7399]], "relaxed_in": "r²SCAN+rVV10", "starting_structure": "a guess, made by putting other elements into another crystal's structure, and relaxing or resizing it with learned potentials"}}, "values": {"exfoliation_energy_meV_per_Å2": 21.8, "exfoliation_energy_meV_per_atom": 40, "layer_band_gap_eV": 5.51, "layer_gap_is_direct": true, "layer_valence_top_at": "X", "layer_conduction_bottom_at": "X", "layer_band_gap_hse06_eV": 6.66, "layer_ionisation_energy_eV": 8.44, "layer_electron_affinity_eV": 2.93, "layer_magnetic_order": "none", "layer_thickness_between_outermost_nuclei_Å": 6.34, "layer_strain_when_freed_percent": {"least": -0.6, "greatest": 0.5}, "layer_spacing_in_the_crystal_Å": 7.65, "shortest_contact_between_layers_Å": 2.85}, "ground_state": {"method": "r²SCAN+rVV10", "program": "dft", "energy_above_hull_meV_per_atom": 0, "magnetic_order": "none"}, "notes_on_the_results": {"notes": ["Where the edges lie is less sure than the gap, since other valleys may come close.", "In HSE06, by the DFT code, at the same positions and without spin–orbit coupling, the layer's gap is 6.66 eV, direct or nearly so. The crystal's gap in HSE06 is 6.42 eV."]}, "run_times": {"this_property": ["r²SCAN+rVV10 single point, 13 runs (26 atoms): from 9 s to 14 s (both of those: 60 k-points) on 16 vCPUs (AMD EPYC), summing to 2.4 min.", "r²SCAN+rVV10 relaxation in a fixed cell, 4 runs (26 atoms, 15 k-points, cell with vacuum): from 13 s (6 steps) to 21 s (7 steps) on 16 vCPUs (AMD EPYC), summing to 63 s.", "r²SCAN+rVV10 single point with band energies, 2 runs (26 atoms, 15 k-points, cell with vacuum): 19 s (bands at 12 k-points) and 21 s (bands at 40 k-points) on 16 vCPUs (AMD EPYC).", "HSE06 single point (26 atoms, 8 k-points, cell with vacuum): 29 s on 32 vCPUs (AMD EPYC).", "HSE06 single point with band energies (26 atoms, 16 k-points, bands at 3 k-points): 24 s on 16 vCPUs (AMD EPYC).", "Together these used 87 vCPU-minutes."]}}